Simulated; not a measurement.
{"formula": "NdIr2", "space_group": "Fd-3m", "property": "relaxed structure and ground state", "method": {"name": "PBEsol", "program": "our DFT code", "in_general": "The crystal is relaxed with density functional theory in our DFT code, a plane-wave PAW code, using PBEsol, a GGA functional, with spin. DFT starts from a learned potential's guess (PET-MAD or PET-OMat) where that lies near the starting structure, and from the starting structure too where the guess goes far. A few collinear magnetic orders are tried wherever a moment survives, and the relaxation keeps the starting symmetry unless such an order lowers it. All this is at 0 K, for perfectly ordered crystals, without zero-point energy, spin–orbit coupling, a Hubbard U or long-range dispersion forces.", "caveats": ["Holding 4f in the core can leave false steps in formation energy against La and Lu, which keep it in the valence. We haven't measured them in PBEsol. A frozen 4f shell overstates the lanthanides' contraction. In our r²SCAN tests against measured cells, insulators' volumes were typically 2% too large with Pr or Nd and 1 to 2% too small with Dy to Tm, against 0.5% too large with Y, La or Lu.", "Our PAW files hold the 4f electrons of Nd in the core, as those of a trivalent ion, so its 4f moments and levels are left out unless a method treats that shell by name."]}, "notes": ["Nd is calculated as trivalent, with its 4f electrons held in the core, so their moment and levels are left out. Its PAW file is pslibrary's, regenerated by Quantum ESPRESSO 7.5's atomic code with an added f projector that was set by agreement with VASP.", "Holding 4f in the core can leave false steps in formation energy against La and Lu, which keep it in the valence. We haven't measured them in PBEsol. A frozen 4f shell overstates the lanthanides' contraction. In our r²SCAN tests against measured cells, insulators' volumes were typically 2% too large with Pr or Nd and 1 to 2% too small with Dy to Tm, against 0.5% too large with Y, La or Lu."], "structure": {"origin_choice": 2, "cell": {"a": 7.596}, "sites": [["Nd", "8a", 0.125, 0.125, 0.125], ["Ir", "16d", 0.5, 0.5, 0.5]], "relaxed_in": "PBEsol", "starting_structure": "a measured one from the Crystallography Open Database", "before_relaxation": {"space_group": "Fd-3m", "origin_choice": 2, "cell": {"a": 7.605}, "sites": [["Nd", "8a", 0.125, 0.125, 0.125], ["Ir", "16d", 0.5, 0.5, 0.5]]}}, "values": {"volume_Å3_per_atom": 18.26, "density_g_per_cm3": 16.02, "formation_energy_eV_per_atom": -0.666, "band_gap_eV": 0.0, "magnetic_order_without_4f_moments": "none"}, "measured": ["Measured at an unlisted temperature: a = 7.605 Å (Lawrence et al., Physical Review B 29, 568, 1984; COD 1538594). The relaxed volume is 0.3% smaller."], "notes_on_the_results": {"notes": ["Relaxed NdIr₂: space group Fd-3m, 6 atoms in the primitive cell, 18.26 Å³ per atom, 16.02 g/cm³", "Neighbours: Nd has 12 Ir at 3.15 Å and 4 Nd at 3.29 Å. Ir has 6 Ir at 2.69 Å and 6 Nd at 3.15 Å [icosahedron].", "Formation energy: −0.666 eV per atom, from double hcp Nd (space group P6_3/mmc) and fcc Ir (space group Fm-3m).", "Magnetism: no moments. No lower state came from starting with parallel spins. Nd's 4f moment is left out, since its 4f electrons are held in the core.", "Band gap (PBEsol): none, so it is a metal. The density of states at the Fermi level, averaged over about 0.1 eV, is 0.47 per eV per atom."]}, "run_times": {"this_calculation": ["Our DFT code, PBEsol single point, 5 runs (6 atoms): from 1 s (7×7×7 k-mesh, light settings) to 4 s (7×7×7 k-mesh, spin-polarised, light settings) on 4 vCPUs (AMD EPYC), summing to 12 s.", "Our DFT code, PBEsol relaxation (6 atoms, 7×7×7 k-mesh, 5 steps): 6 s on 4 vCPUs (AMD EPYC).", "Our DFT code, PBEsol single point with band energies (6 atoms, 432 k-points, bands at 72 k-points): 3 s on 4 vCPUs (AMD EPYC).", "Together these used 84 vCPU-seconds."]}}